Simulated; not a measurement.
{"step": "Al(CH3)3* → Al(CH3)2* + CH3*", "covered_by": "Me-amd*, 4 in the cell, or 2.5 a nm²", "abbreviations": {"Me-amd": "N,N'-dimethylacetamidinate, C4H9N2"}, "face": "Rh(111)", "about": "Part of a network of reactions for the thermal atomic layer deposition of Rh on itself. The slab was cut from the crystal at rev-vdW-DF2's lattice (a = 3.811 Å), and is 6.6 Å thick, with its lowest 50% of atoms held. In rev-vdW-DF2's tests of this slab with Cl, CO and an adatom, a finer k-mesh than the energies' moved an energy of adsorption by up to 0.01 eV (0.6%), a wider cell (where the site was the same) by 0.04 eV (2.1%), and more held layers by 0.06 eV (3.0%), where the percentages are of those energies' mean size. The clean slab has no moment in rev-vdW-DF2, but r²SCAN+rVV10 has a magnetic state that is 3 meV an atom lower, which isn't used.", "method": "Plane-wave PAW DFT in our DFT code. rev-vdW-DF2 made the structures and vibrations, from starts that learned potentials proposed, and r²SCAN+rVV10, optB88-vdW and RPBE are single points on those structures. optB88-vdW is close kin to rev-vdW-DF2, so their agreement shows little. RPBE has no dispersion, so it binds large fragments too weakly, to the slab and to each other. A star marks what is adsorbed. Energies are electronic, with no zero-point energy unless they say so. PET-MAD ran with D3 dispersion. The slab is Rh100, with its lowest 50 atoms held, in a cell of 1.57 nm² by 25 Å, with a dipole correction. Its k-mesh is 2×2 shifted for structures and 3×3 for energies, which are extrapolated from a Gaussian smearing of 0.2 eV. Each energy had a search for lower electronic states. rev-vdW-DF2's also tested for a magnet, and the other methods have spin only where it found one. In a bond or a structure the slab's atoms are marked (s) and the layer's (l), and z is from the slab's highest atom under the layer alone. Atoms count as bonded within 1.22 times the sum of their covalent radii plus 0.1 Å, and hollows of different stacking aren't told apart. Wavenumbers are with the slab held still, so by the reduced mass the stretch of a bond to one of its atoms is too low, by up to about half where that atom is much the lighter. The layer is held still too, so the stretch of a heavy atom's bond to one of its light atoms can be several times too low. The layer's copies are spectators, and whatever the equation names is added to them. Every structure has that same count, which stay whole on the slab but are arranged anew, and its energy is taken against the layer alone, as its own search arranged it, which needn't be the lowest way. What is added can squeeze the spectators into the rest of a small cell, which can cost more than on a wide face at this coverage. Only a metal atom that is added, bare or in a complex, may bond to spectators, and not if one of its ligands is their like. Any other bond to one counts as another species, and so as another step. Whether such a layer would form, or last at a process's temperature, isn't tested here. Each reactant and product is at its lowest found, in a cell of its own with the whole layer. But Al(CH3)3* was sought by landing the free molecule, so a lower form may lie behind a barrier. A path may pass through such a form, and the values still count from the given one.", "the_layer_alone_in_rev-vdW-DF2": {"copies_by_their_bonds": {"N to 1 Rh (×2)": 4}}, "search": "The learned potential PET-MAD began 18 scans and 40 guesses with the bonds half made, tried tops in 96 further arrangements of the spectators, and refined the lowest. DFT tried 3 of its lowest paths, and a lower one may exist. Moves between sites, of the spectators too, are taken to be faster than the step.", "known_errors": ["Against 15 barriers of small molecules on Ru, Rh, Ir and NiAl, derived from measurements (three are those of functionals that match molecular beams, one of them RPBE), the mean absolute error was 0.41 eV (46% of the mean size) in rev-vdW-DF2, 0.50 (55%) in r²SCAN+rVV10, 0.35 (39%) in optB88-vdW and 0.16 (18%) in RPBE. On average rev-vdW-DF2 put the 7 from the gas 0.56 eV (77%) too low, the 5 splittings on the surface 0.29 eV (31%) too low and the 3 recombinations 0.28 eV (22%) too high. In rev-vdW-DF2, 29 differences between them of over 0.2 eV (0.87 on average) were 58% off, and 86% had the right sign. So rev-vdW-DF2 missed our pass mark (0.2 eV and 25%, with differences under 50% off and 85% right in sign). RPBE met it. Trends between faces are barely tested. No measured case had a halogen, a precursor or a large ligand, or was on Mo or a silicide.", "In all 26 whole reactions that were checked against tabulated enthalpies (of metal halides, carbonyls and RuO₄), all four methods put the way from the gaseous precursor to the film too far uphill, by a mean 1.6 to 1.9 eV a molecule (47% to 57% of the mean size). Their spread doesn't show this error, and how it's shared among the steps is unknown.", "That check is of clean faces. Among spectators only two values were checked, water's binding among O on Ru and CO's barrier to burning among O on Rh (with 0.44 of a layer, against the measured 0.5), and the mean absolute error was 0.18 eV (20% of the mean size) in rev-vdW-DF2, 0.33 (37%) in r²SCAN+rVV10, 0.18 (21%) in optB88-vdW and 0.27 (30%) in RPBE. These are too few for a pass.", "A lower arrangement may exist. A fragment that is no step's reactant has seldom had such a start.", "Of 161 random states and tops on covered faces, a search twice as long from another seed found one lower by over 0.1 eV for 29 (18%), by 1.12 eV at most, and only a higher one for 25. It found one for 1 of the 2 that had none.", "In 14 random cases with no spin in the narrower cells, VASP's r²SCAN+rVV10 gave the saddles' heights over their two ends within 0.008 eV of this program's on average (1.0% of their mean size), and 0.04 eV at worst."], "outcome": "The top is a saddle that was converged on DFT's forces, with a negative curvature along its mode. DFT relaxations from its two sides gave the structures before and after it. Those could stop at 0.05 eV/Å, so either may be a shelf and no true minimum. The Al–C distance is already 2.77 Å in the minimum before this saddle, which is past what counts as a bond. ", "entrance": "PET-MAD pressed the molecule through the layer onto the slab and lifted it off in several ways, and DFT relaxed only the highest point of the lowest one or two, with the height of its centre held and springs that keep its bonds from stretching far, which can raise it. A point whose layer then moved by over 0.8 Å is passed over, so the easiest way in may be lower. It lay 6.6 Å from the slab, and at -0.14 eV against the free molecule in rev-vdW-DF2. So no clear barrier over the gas was seen, but the potential may hide one further in. The layer moved by up to 0.5 Å in that relaxation, so a point further in may lie higher.", "in_rev-vdW-DF2": {"apart": {"Al(CH3)3*": "Al to 3 Rh; C to 1 Rh (×2)", "CH3*": "C to 3 Rh"}, "along_the_path": {"before": {"eV_against_the_top_on_the_structures_mesh": -0.1, "parting_Al1–C2_Å": 2.77, "bonded": "Al to 3 Rh; C to 2 Rh; H to 1 Rh; C to 1 Rh"}, "top": {"eV_against_the_top_on_the_structures_mesh": 0.0, "parting_Al1–C2_Å": 3.18, "bonded": "Al to 3 Rh; C to 2 Rh; H to 1 Rh; C to 1 Rh"}, "after": {"eV_against_the_top_on_the_structures_mesh": -0.17, "parting_Al1–C2_Å": 3.74, "bonded": "Al to 3 Rh; C to 2 Rh; H to 1 Rh; C to 1 Rh; Al to a spectator's N"}}, "at_the_top": {"bonds_to_the_slab_Å": {"Al1–Rh(s)": [2.37, 2.45, 2.72], "C2–Rh(s)": [2.12, 2.45], "H3–Rh(s)": [1.93], "C6–Rh(s)": [2.2]}, "own_bonds_Å": {"C2–H3": 1.15, "Al1–C6": 2.23, "Al1–C10": 1.98}, "bader_charge_e": 0.7, "bader_charges_e": {"Al1": 2.09, "C2": -0.21, "C6": -0.43, "C10": -0.68}, "work_function_eV": {"the_layer_alone": 3.09, "with_it": 3.1}, "wavenumbers_cm-1": "76i 98 138 147 152 191 196 214 231 262 284 305 400 418 580 612 640 642 657 700 728 1160 1166 1236 1263 1378 1388 1400 1406 1415 2461 2874 2905 2925 2936 2970 2998 3010 3012", "to_the_nearest_spectators_Å": ["H3–H(l) 2.11", "H7–H(l) 2.21", "H4–H(l) 2.58"], "structure_Å": "Al1 0.00 0.00 1.86; C2 2.36 -2.14 1.83; H3 2.88 -3.16 1.79; H4 3.10 -1.49 2.33; H5 1.52 -2.34 2.52; C6 -1.30 -1.79 2.17; H7 -0.47 -2.38 2.59; H8 -2.16 -2.48 2.04; H9 -1.65 -1.08 2.95; C10 0.69 0.32 3.69; H11 1.67 -0.16 3.79; H12 0.84 1.40 3.86; H13 0.04 -0.07 4.49; Rh(s) 1.67 -1.20 0.07; Rh(s) 0.33 1.19 -0.17; Rh(s) -1.09 -1.24 0.05; Rh(s) 2.96 -3.51 -0.11; H(l) 4.24 -3.97 3.18; H(l) -1.29 -4.31 3.28; H(l) 5.40 -0.68 3.18"}}, "notes": ["Some of the clean face's values are from a cell of another width.", "Where a top lies below the reactants or the products, the barrier is only the rise to the higher of those.", "In RPBE the reactant lies above the free molecule at this structure, so barriers and rates from that state mean little there."], "doubts": ["Some of these results are doubtful; see the notes after them."], "notes_on_the_results": {"doubts": ["In rev-vdW-DF2 1 of 5 starts of Al(CH3)3* didn't stay as they were. The lowest of those became Al(CH3)2* + CH3*, 0.04 eV below the given state, which may be short-lived."]}, "run_times": ["a search for a fragment's layers with the learned potential PET-MAD (220 atoms): 6,507 s on 16 vCPUs (AMD EPYC).", "anneals by molecular dynamics, and relaxations with a learned potential, and not DFT (160 atoms): 91 s on one shared H100.", "relaxations with a learned potential, and not DFT (160 atoms): 2 s on one shared H100.", "rev-vdW-DF2 relaxation of a slab in our DFT code, 4 runs (160 atoms): 304 to 665 s each on 16 vCPUs (AMD EPYC).", "rev-vdW-DF2 single point on a slab in our DFT code, with a search for lower electronic states, 3 runs (160 to 173 atoms): 145 to 1,406 s each on 16 vCPUs (AMD EPYC, Intel Xeon).", "a search for a fragment's poses with the learned potential PET-MAD (113 atoms): 1,827 s on 16 vCPUs (AMD EPYC).", "a search for a step's saddles with the learned potential PET-MAD, 2 runs (113 to 173 atoms): 1,510 to 2,891 s each on 16 vCPUs (AMD EPYC, Intel Xeon).", "a search for a fragment's poses among spectators with the learned potential PET-MAD (173 atoms): 2,491 s on 16 vCPUs (AMD EPYC).", "rev-vdW-DF2 search for a saddle and its ends in our DFT code, with the learned potential PET-MAD choosing the steps, 4 runs (173 atoms): 693 to 5,610 s each on 16 vCPUs (Intel Xeon).", "r²SCAN+rVV10 single point on a slab in our DFT code, with a search for lower electronic states, 2 runs (160 to 173 atoms): 426 to 637 s each on 16 vCPUs (AMD EPYC, Intel Xeon).", "optB88-vdW single point on a slab in our DFT code, with a search for lower electronic states, 2 runs (160 to 173 atoms): 123 to 266 s each on 16 vCPUs (AMD EPYC, Intel Xeon).", "RPBE single point on a slab in our DFT code, with a search for lower electronic states, 2 runs (160 to 173 atoms): 144 to 175 s each on 16 vCPUs (AMD EPYC, Intel Xeon).", "rev-vdW-DF2 force constants of an adsorbate by finite differences in our DFT code, 3 runs (173 atoms): 964 to 1,118 s each on 16 vCPUs (AMD EPYC)."]}